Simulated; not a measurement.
{"formula": "MnSiN2", "space_group": "Pna2_1", "property": "magnetic ground state among collinear orders", "method": {"name": "r²SCAN", "program": "dft", "known_error": "On insulators without a U in our tests, it told rightly whether a magnet has a net moment or is an antiferromagnet in 124 of 135, missed measured ordered moments by 0.4 μB on average, and gave an order to 9 of 22 that really have none. Its competing phases and elements may have used one too. Put on one zero, their energies agreed within 0.13 meV per atom in nine of ten, but about one magnetic run in fifty ended in another state."}, "notes": ["The moments are spins alone, and a site's is that within a sphere whose radius is about 0.4 of its atom's shortest bond.", "A real form can lie above another if it is made at high pressure or temperature. DFT can also misrank two forms, as r²SCAN puts rutile above anatase, and hcp Co above bcc."], "caution": "Some of these results are doubtful; see the notes after them.", "values": {"magnetic_order": "antiferromagnetic", "kind_of_order_is_decided_in_this_method": true, "net_moment_μB_per_formula_unit": 0.0, "site_moments_μB": {"Mn": [3.87, -3.87]}, "list_of_orders": [{"order": "the ground state's order (spins opposed in all of the Mn–Mn pairs at 3.12 Å, none at 5.08 Å and none at 6.51 Å)", "energy_meV_per_magnetic_atom": -247}, {"order": "spins opposed in 3/4 of the Mn–Mn pairs at 3.12 Å, all at 5.08 Å and none at 6.51 Å", "energy_meV_per_magnetic_atom": -213}, {"order": "spins opposed in 3/4 of the Mn–Mn pairs at 3.12 Å, none at 5.08 Å and all at 6.51 Å", "energy_meV_per_magnetic_atom": -180}, {"order": "spins opposed in half of the Mn–Mn pairs at 3.12 Å, none at 5.08 Å and none at 6.51 Å", "energy_meV_per_magnetic_atom": -156}, {"order": "parallel spins", "energy_meV_per_magnetic_atom": 0}]}, "structure": {"cell": {"a": 5.234, "b": 6.446, "c": 5.074}, "sites": [["Mn", "4a", 0.077, 0.1252, 0], ["Si", "4a", 0.0692, 0.6249, 0.0028], ["N", "4a", 0.0511, 0.5926, 0.3441], ["N", "4a", 0.1112, 0.1579, 0.413]], "relaxed_in": "r²SCAN", "starting_structure": "a measured one from the Crystallography Open Database"}, "measured": ["The measured magnetic order is antiferromagnetic, in a slightly canted G-type pattern, at 1.5 K, by neutron diffraction, on a powder (Kautzsch et al., arXiv:2308.04558, 2023).", "A real order can be non-collinear, or repeat over a longer distance than any of the few arrangements that are calculated."], "ground_state": {"method": "r²SCAN", "program": "dft", "energy_above_hull_meV_per_atom": 7}, "notes_on_the_results": {"notes": ["By their coarse meshes of k-points, the list's energies can be several meV off.", "The crystal lies 7 meV per atom above another structure of this formula, one from our own calculations in space group I-42d.", "Spins are opposed in all of the Mn–Mn pairs at 3.07 Å and in all at 3.11 Å. The spins form alternating (010) layers, 1.6 Å apart.", "This is the lowest state found from 12 collinear starts. The list's distances and energies, per Mn, are from rougher runs with fewer k-points, on the structure relaxed from parallel spins. With the two compared states relaxed and with the full k-points, this state lies 264 meV per Mn below parallel spins. The list leaves out further states, from −151 up.", "Without a U, the gap in r²SCAN of a compound with moments on an open d shell can be several times too narrow."]}}